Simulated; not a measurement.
{"formula": "K3PaSn2O6", "space_group": "P-3m1", "property": "Bader charges", "method": {"name": "r²SCAN, with Bader's analysis of the density", "program": "our DFT code", "known_error": "In our tests on over 100 crystals, our DFT code's and VASP's mean charges of an element differed by 0.01 e in the median, and by about 0.3 e at most, in perchlorates, where our DFT code's match a calculation with all the electrons."}, "notes": ["A Bader charge is not an oxidation state: in a salt it's usually smaller, and in an alloy it also counts how the atoms share the space.", "Our own script averages the atoms' charges, and gives any maximum of the density on a bond between two like atoms of a non-metal or metalloid to those atoms.", "The values leave out spin–orbit coupling.", "The remaining notes are on the crystal's structure and ground state.", "Few compounds of Pa have been made, so a missing competing phase is likelier than usual.", "Where empty 5f levels set the gap, that in r²SCAN can be far narrower than a hybrid functional's, and we haven't tested it against measurement."], "values": {"mean_charges_e": {"K": 0.83, "Pa": 2.95, "Sn": 1.24, "O": -1.32}, "mean_basin_volumes_Å3": {"K": 19.4, "Pa": 15.5, "Sn": 28.8, "O": 16.2}}, "structure": {"cell": {"a": 6.061, "c": 7.185}, "sites": [["K", "1a", 0, 0, 0], ["K", "2d", "1/3", "2/3", 0.3545], ["Pa", "1b", 0, 0, 0.5], ["Sn", "2d", "1/3", "2/3", 0.8302], ["O", "6i", 0.1681, 0.8319, 0.6773]], "relaxed_in": "r²SCAN", "starting_structure": "a calculated one from the Alexandria database"}, "ground_state": {"method": "r²SCAN", "program": "our DFT code", "energy_above_hull_meV_per_atom": 0, "magnetic_order": "none"}, "run_times": {"this_property": ["Our DFT code, r²SCAN single point with Bader charges (12 atoms, 180 k-points): 14 s on 4 vCPUs (AMD EPYC)."]}}